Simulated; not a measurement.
{"formula": "C24H32N6O2S4", "space_group": "P-1", "property": "effective masses", "method": {"name": "r²SCAN+rVV10 without spin–orbit coupling or phonons, as the bare bands' conductivity masses, averaged over each edge's carriers at 300 K", "program": "The DFT code and BoltzTraP2 26.3.1"}, "notes": ["A carrier's mass is the harmonic mean over directions.", "The distance to the next band is the least at one k-point, among the states within 0.1 eV of the edge.", "Values are capped at 50 mₑ. A heavier mass is only rough, and the interpolation's noise can make it far too light.", "Coordinates of k are in the reciprocal axes of the conventional cell.", "The remaining notes are on the crystal's structure and ground state.", "In a crystal of molecules, the gap in r²SCAN+rVV10 was typically 35 to 45% narrower than by G₀W₀ in our tests."], "caution": "The crystal's structure or ground state is in some doubt; see the notes after the results.", "structure": {"cell": {"a": 6.011, "b": 9.668, "c": 11.893, "alpha": 97.26, "beta": 93.49, "gamma": 98.08}, "sites": [["C", "2i", 0.0967, 0.2399, 0.1449], ["C", "2i", 0.119, 0.3622, 0.0937], ["C", "2i", 0.0926, 0.0553, 0.5145], ["C", "2i", 0.1762, 0.9941, 0.1585], ["C", "2i", 0.188, 0.1225, 0.0989], ["C", "2i", 0.2332, 0.3685, -0.0041], ["C", "2i", 0.2293, 0.6576, 0.592], ["C", "2i", 0.2974, 0.1288, -0.001], ["C", "2i", 0.3205, 0.251, 0.9477], ["C", "2i", 0.3589, 0.5413, 0.7524], ["C", "2i", 0.3902, 0.3984, 0.3904], ["C", "2i", 0.4005, 0.8631, 0.3162], ["H", "2i", -0.0524, 0.5458, 0.8687], ["H", "2i", -0.0096, 0.765, 0.778], ["H", "2i", 0.0263, 0.9789, 0.2054], ["H", "2i", 0.0934, 0.1529, 0.4776], ["H", "2i", 0.0731, 0.5848, 0.5914], ["H", "2i", 0.2084, 0.7624, 0.6327], ["H", "2i", 0.1814, 0.898, 0.1003], ["H", "2i", 0.2544, 0.4652, 0.9581], ["H", "2i", 0.21, 0.4604, 0.7337], ["H", "2i", 0.3274, 0.6218, 0.8206], ["H", "2i", 0.2664, 0.6654, 0.5044], ["H", "2i", 0.2772, 0.4515, 0.3402], ["H", "2i", 0.4241, 0.2327, 0.5672], ["H", "2i", 0.3612, 0.0365, -0.0404], ["H", "2i", 0.4063, 0.2541, 0.8703], ["H", "2i", 0.5009, 0.4923, 0.7808], ["O", "2i", 0.3307, 0.3496, 0.477], ["N", "2i", 0.2552, 0.0359, 0.5847], ["N", "2i", 0.4095, 0.604, 0.6511], ["N", "2i", 0.4256, 0.1446, 0.6087], ["S", "2i", 0.1898, 0.7302, 0.2829], ["S", "2i", 0.4245, 0.0233, 0.2598]], "relaxed_in": "r²SCAN+rVV10", "starting_structure": "a measured one from the Crystallography Open Database"}, "values": {"electron_mass_mₑ": 4.7, "electron_masses_by_direction_mₑ": {"at 2° from a": 1.7, "at 7° from b": 31, "at 2° from the normal to the ab plane": "over 50"}, "electron_density_of_states_mass_mₑ": 4.7, "effective_density_of_conduction_states_at_300_K_per_cm3": 2.5e+20, "conduction_bottom_at": "Γ", "distance_to_the_next_conduction_band_eV": 1.16, "hole_mass_mₑ": 3.8, "hole_masses_by_direction_mₑ": {"along a": 1.3, "at 4° from the normal to the ac plane": 48, "at 4° from the normal to the ab plane": "over 50"}, "hole_density_of_states_mass_mₑ": 5.3, "effective_density_of_valence_states_at_300_K_per_cm3": 3.1e+20, "valence_top_at": "zone-boundary point k = (0, 0, 0.5)", "distance_to_the_next_valence_band_eV": 0.17}, "ground_state": {"method": "r²SCAN+rVV10", "program": "dft", "energy_above_hull_meV_per_atom": 210, "magnetic_order": "none"}, "notes_on_the_results": {"notes": ["Electrons, whose edge lies at Γ: 1.71 mₑ at 2° from a, 30.6 at 7° from b and 57 at 2° from the normal to the ab plane, with a harmonic mean of 4.71. Their density-of-states mass, with all bands and valleys, is 4.69 mₑ. At the edge's own wavevector, the next band lies 1.32 eV higher. Among the states within 0.1 eV of the edge, that vertical distance falls to about 1.16 eV.", "The valence band comes within 0.02 eV of its top at Γ too.", "Holes, whose edge lies at the zone-boundary point k = (0, 0, 0.5): 1.32 mₑ along a, 48.4 at 4° from the normal to the ac plane and 430 at 4° from the normal to the ab plane, with a harmonic mean of 3.85. Their band comes within 0.02 eV of that edge at Γ, where the gap counts as direct. Their density-of-states mass, with all bands and valleys, is 5.32 mₑ. At the edge's own wavevector, the next band lies 0.33 eV lower. Among the states within 0.1 eV of the edge, that vertical distance falls to about 0.17 eV.", "The remaining notes are on the crystal's structure and ground state.", "The crystal's relaxation moved far from the starting structure.", "Its volume ends 8% smaller and its cell's b ends 6% shorter than in the measured structure from which it began. The calculation leaves out thermal and zero-point expansion."], "on_the_method": {"known_error": "We have no test on crystals of molecules or on bands as narrow as its electrons' and holes', whose masses depend strongly on the functional, and whose real carriers often hop as small polarons."}}, "run_times": {"this_property": ["r²SCAN+rVV10 single point with band energies, 5 runs (68 atoms, 16 k-points): from 15 s (bands at 43 k-points) to 42 s (bands at 320 k-points) on 16 vCPUs (AMD EPYC), summing to 2.5 min.", "BoltzTraP2, band interpolation and Boltzmann transport (68 atoms, 4 bands, 396 irreducible k-points): 4 s on 4 vCPUs (AMD EPYC).", "Together these used 40 vCPU-minutes."]}}